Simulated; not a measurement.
{"formula": "Ba2ZrTiN4", "space_group": "P4mm", "property": "surface energy and band edges", "of": {"face": "(0 0 1)", "terminations": ["Ba, with N at 0.28 Å beneath it as cut", "Ba, with N at 0.15 Å beneath it as cut"]}, "method": {"name": "r²SCAN on a slab", "program": "dft"}, "notes": ["The cut breaks 12.1 Ba–N (2.80 to 2.92 Å) bonds per nm², for the two new faces together.", "The slab's two sides differ, so its energy and stress are their means, and any pair of numbers is in the order of the terminations.", "The slab is bare and stoichiometric. A learned potential (PET-OMat) chose its cut.", "The remaining notes are on the crystal's structure and ground state.", "The gap in r²SCAN is typically 20 to 30% too narrow, by our tests."], "caution": "Some of these results are doubtful; see the notes after them.", "structure": {"cell": {"a": 4.066, "c": 8.283}, "sites": [["Ba", "1a", 0, 0, 0], ["Ba", "1b", 0.5, 0.5, 0.3191], ["Zr", "1a", 0, 0, 0.5948], ["Ti", "1b", 0.5, 0.5, 0.7635], ["N", "1a", 0, 0, 0.3531], ["N", "1b", 0.5, 0.5, 0.9816], ["N", "2c", 0.5, 0, 0.6924]], "relaxed_in": "r²SCAN", "starting_structure": "a calculated one from the Open Quantum Materials Database", "slab": {"atoms": 24, "thickness_A": 24.8, "surface_cell": {"a": 4.07, "b": 4.07, "gamma": 90.0}}}, "values": {"mean_surface_energy_J_per_m2": null, "ionisation_energy_eV": null, "electron_affinity_eV": null}, "ground_state": {"method": "r²SCAN", "program": "dft", "energy_above_hull_meV_per_atom": 8, "magnetic_order": "none"}, "notes_on_the_results": {"notes": ["As cut, the slab has an electric field inside, from a polar cut or from charge that passes between its sides, and it wasn't relaxed. Another termination of this face needn't have one. Such a field tilts a slab's levels, and makes its energy depend on its thickness. So its figures are unreliable, and none is given as a value."], "on_the_method": {"known_error": "None applies, since it gives no value."}}, "run_times": {"this_property": ["The learned potential PET-OMat, first guess at the structure, which DFT may not use (8 atoms): 8 s on 4 vCPUs (AMD EPYC).", "The learned potential PET-OMat, screening and relaxations of candidate slabs (at most 128 atoms, 14 faces): 3.9 min on 16 vCPUs (AMD EPYC).", "r²SCAN single point, 2 runs: 6 s (8 atoms, 75 k-points) and 27 s (24 atoms, 25 k-points, cell with vacuum) on 4 vCPUs (Intel Xeon).", "r²SCAN single point with band energies, 2 runs (8 atoms, bands at 1 k-point): 9 s (128 k-points) and 10 s (75 k-points) on 4 vCPUs (Intel Xeon).", "HSE06 single point with band energies (8 atoms, 128 k-points, bands at 1 k-point): 13 s on 16 vCPUs (AMD EPYC).", "Together these used 69 vCPU-minutes."]}}